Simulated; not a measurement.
{"material": "In₀.₃₁₂₅Al₀.₅₆₂₅Ga₀.₁₂₅N/GaN on GaN(0001)", "family": "junctions of wurtzite nitrides and oxides", "design": {"substrate": "GaN", "face": "0001", "first": "In0.3125Al0.5625Ga0.125N", "second": "GaN"}, "junction": "In₀.₃₁₂₅Al₀.₅₆₂₅Ga₀.₁₂₅N/GaN on GaN(0001)", "substrate": "GaN", "face": "0001", "method": "VASP 6.6.1, with our DFT code for larger cells. Each layer is strained to the substrate's lattice and relaxed in r²SCAN+rVV10. Its band edges are HSE06's, plus the shift that spin–orbit coupling gives the valence edge in r²SCAN. A superlattice of the two, relaxed in r²SCAN, lines them up. An alloy's conduction edge is the centre of its lowest unfolded valley. For the first layer, our DFT code then relaxed the small cell and several random ones of 256 atoms in r²SCAN+rVV10, under the same strain, and calculated their levels in HSE06. The random cells' mean edges take the place of the small cell's. They are lined up with that cell by the mean potential at their atoms. The two programs' energies are matched at the small cell's highest filled and lowest empty levels, and our DFT code's unfolded weights are scaled to match VASP's in the small cell. The superlattice, the spin–orbit shift and the structures that are shown are the small cell's.", "check_against_measurements": {"summary": "Against ten measured wurtzite junctions, all with GaN or ZnO as one side, changes in the barrier for holes were worse than predicting none. That comes from ScAlN on GaN, which missed a second-hand value (Jin et al., 2020, as quoted by Lonergan et al., 2026) by 0.79 eV. Our DFT code gives the same barrier within 0.01, and the cause is unchecked. Scandium was left out of these rules after that was seen. The other nine missed by 0.07 on average, where their measured barriers average only 0.11 and none is over 0.25, so they miss the bar too. Of four barriers for electrons, two came out at about half the measured value, and one at over twice it. Larger barriers are unchecked, and the gaps weren't scored.", "properties": {"barrier for electrons": {"bar": "missed, with only four measured junctions against the six needed, which were 0.18 eV off on barriers that average 0.33", "least_change_taken_as_resolved": "0.35 eV"}, "barrier for holes": {"bar": "missed, with an error in a change of 0.25 eV, or 0.09 without one junction with scandium, where predicting no change has 0.17 and the bar is half of that", "least_change_taken_as_resolved": "0.35 eV"}}, "failed": {"barrier for holes, counting one junction with scandium, which was then left out of the family": "an error in a change of 0.25 eV, against a bar of 0.09 and 0.17 for predicting no change"}}, "limits": "The atoms are at rest and the interfaces abrupt. Each layer is taken as coherent and uniform, whether or not it could be grown so. This method's gaps are mostly too small, by up to about 0.3 eV in cubic III–V compounds, 0.5 in cubic II–VI ones and 0.9 in ZnO, so it can close a narrow gap that is really open. On this polar face the layers' polarisation gives them fields. The barriers are the steps at the interfaces, without those. In the first layer, the small cell lines indium up in a chain, which tends to lift and split its top valence levels. That is why the edges are from larger cells. The splitting and the structures that are shown, the superlattice's too, have the chain, and aren't the random alloy's. The random cells' standard errors are only from the scatter between them, and their edges aren't known to have converged with their size. In the first layer, the highest level of some random cells is a tail state with little of Γ's weight, and their band itself lies lower. The line-up is the mean over two cuts of the alloy's cell, of which the first is shown. The check against measurements was made without the larger cells, so it doesn't test that step.", "definition": "A barrier is the step in energy that a carrier meets in passing from the first layer into the second, as the mean of the superlattice's two interfaces. For electrons it is the second layer's conduction edge less the first's, and for holes the first layer's valence edge less the second's.", "barriers_eV": {"HSE06": {"electrons": 0.313, "holes": -0.079}, "HSE06 with spin–orbit coupling": {"electrons": 0.313, "holes": -0.079}}, "alignment_as_calculated": "of type II, with electrons in the first layer and holes in the second, whose edges lie 2.91 eV apart, though its smaller barrier is near enough to zero for the method's error to change the type", "fields_along_0001_in_the_superlattices_layers_MV_per_cm": [-1.3, 2.0], "first_layer": {"material": "In0.3125Al0.5625Ga0.125N", "cell": "one special quasirandom structure of 32 atoms, and 12 random cells of 256 for its edges", "unstrained_a_by_Vegards_law_A": 3.25, "mean_strain_in_plane_percent": -2.09, "strain_along_growth_axis_percent": 1.91, "mean_tensile_stress_in_plane_GPa": -7.5, "mean_bond_lengths_A": {"Al–N": 1.904, "Ga–N": 1.953, "In–N": 2.096}, "band_gap_eV": {"HSE06": 2.991, "HSE06 with spin–orbit coupling": 2.989}, "standard_errors_of_the_random_cells_mean_eV": {"valence_edge": 0.018, "conduction_edge": 0.005, "gap": 0.022}, "small_cells_HSE06_valleys_above_its_own_conduction_edge_eV": {"Γ": [0.0], "U": [2.02, 2.07, 2.02], "K": [2.57], "M": [2.99, 2.94, 2.99]}, "small_cells_r2SCAN_splitting_of_top_two_valence_bands_by_strain_and_its_low_symmetry_eV": 0.02, "small_cells_own_highest_level_above_the_valence_edge_eV": 0.137, "structure_before_relaxing": {"cell_A": [[6.364, 0.0, 0.0], [-3.182, 5.511, 0.0], [0.0, 0.0, 10.592]], "symbols": ["Ga", "N", "Al", "N", "In", "N", "Al", "N", "Al", "N", "Ga", "N", "In", "N", "Al", "N", "In", "N", "Al", "N", "Al", "N", "Al", "N", "Al", "N", "In", "N", "In", "N", "Al", "N"], "positions_A": [[0.0, 1.837, 1.324], [0.0, 1.837, 3.31], [1.591, 0.919, 3.972], [1.591, 0.919, 0.662], [0.0, 1.837, 6.62], [0.0, 1.837, 8.606], [1.591, 0.919, 9.268], [1.591, 0.919, 5.958], [-1.591, 4.593, 1.324], [-1.591, 4.593, 3.31], [0.0, 3.674, 3.972], [0.0, 3.674, 0.662], [-1.591, 4.593, 6.62], [-1.591, 4.593, 8.606], [0.0, 3.674, 9.268], [0.0, 3.674, 5.958], [3.182, 1.837, 1.324], [3.182, 1.837, 3.31], [4.773, 0.919, 3.972], [4.773, 0.919, 0.662], [3.182, 1.837, 6.62], [3.182, 1.837, 8.606], [4.773, 0.919, 9.268], [4.773, 0.919, 5.958], [1.591, 4.593, 1.324], [1.591, 4.593, 3.31], [3.182, 3.674, 3.972], [3.182, 3.674, 0.662], [1.591, 4.593, 6.62], [1.591, 4.593, 8.606], [3.182, 3.674, 9.268], [3.182, 3.674, 5.958]]}, "structure_after_relaxing": {"cell_A": [[6.364, 0.0, 0.0], [-3.182, 5.511, 0.0], [0.0, 0.0, 10.658]], "symbols": ["Ga", "N", "Al", "N", "In", "N", "Al", "N", "Al", "N", "Ga", "N", "In", "N", "Al", "N", "In", "N", "Al", "N", "Al", "N", "Al", "N", "Al", "N", "In", "N", "In", "N", "Al", "N"], "positions_A": [[0.0, 1.809, 1.327], [0.0, 1.783, 3.319], [1.605, 0.914, 3.954], [1.5, 0.841, 0.582], [-0.0, 1.845, 6.676], [0.0, 1.844, 8.841], [1.587, 0.912, 9.38], [1.715, 0.98, 5.854], [-1.599, 4.613, 1.27], [-1.524, 4.71, 3.166], [-0.0, 3.702, 3.822], [-0.0, 3.699, 0.712], [-1.547, 4.608, 6.76], [-1.573, 4.575, 8.895], [-0.0, 3.658, 9.476], [-0.0, 3.685, 5.733], [3.182, 1.825, 1.335], [3.182, 1.714, 3.417], [4.759, 0.914, 3.954], [4.864, 0.841, 0.582], [3.182, 1.801, 6.664], [3.182, 1.808, 8.681], [4.777, 0.912, 9.38], [4.649, 0.98, 5.854], [1.599, 4.613, 1.27], [1.524, 4.71, 3.166], [3.182, 3.711, 4.013], [3.182, 3.802, 0.625], [1.547, 4.608, 6.76], [1.573, 4.575, 8.895], [3.182, 3.659, 9.388], [3.182, 3.535, 6.116]]}}, "second_layer": {"material": "GaN", "cell": "four atoms", "unstrained_a_by_Vegards_law_A": 3.182, "mean_strain_in_plane_percent": 0.0, "strain_along_growth_axis_percent": -0.0, "mean_tensile_stress_in_plane_GPa": 0.0, "mean_bond_lengths_A": {"Ga–N": 1.947}, "band_gap_eV": {"HSE06": 3.224, "HSE06 with spin–orbit coupling": 3.223}, "HSE06_valleys_above_conduction_edge_eV": {"Γ": [-0.0], "U": [2.18, 2.18, 2.18], "K": [3.11], "M": [3.15, 3.15, 3.15]}, "r2SCAN_splitting_of_top_two_valence_bands_eV": 0.004, "structure_before_relaxing": {"cell_A": [[3.182, 0.0, 0.0], [-1.591, 2.756, 0.0], [0.0, 0.0, 5.181]], "symbols": ["Ga", "N", "Ga", "N"], "positions_A": [[0.0, 1.837, 1.295], [0.0, 1.837, 3.238], [1.591, 0.919, 3.886], [1.591, 0.919, 0.648]]}, "structure_after_relaxing": {"cell_A": [[3.182, 0.0, 0.0], [-1.591, 2.756, 0.0], [0.0, 0.0, 5.181]], "symbols": ["Ga", "N", "Ga", "N"], "positions_A": [[0.0, 1.837, 1.291], [0.0, 1.837, 3.243], [1.591, 0.919, 3.881], [1.591, 0.919, 0.652]]}}, "superlattice_before_relaxing": {"cell_A": [[6.364, 0.0, 0.0], [-3.182, 5.511, 0.0], [0.0, 0.0, 31.529]], "symbols": ["Ga", "N", "Al", "N", "In", "N", "Al", "N", "Al", "N", "Ga", "N", "In", "N", "Al", "N", "In", "N", "Al", "N", "Al", "N", "Al", "N", "Al", "N", "In", "N", "In", "N", "Al", "N", "Ga", "N", "Al", "N", "Al", "N", "Ga", "N", "In", "N", "Al", "N", "Al", "N", "In", "N", "Ga", "N", "Ga", "N", "Ga", "N", "Ga", "N", "Ga", "N", "Ga", "N", "Ga", "N", "Ga", "N", "Ga", "N", "Ga", "N", "Ga", "N", "Ga", "N", "Ga", "N", "Ga", "N", "Ga", "N", "Ga", "N", "Ga", "N", "Ga", "N", "Ga", "N", "Ga", "N", "Ga", "N", "Ga", "N", "Ga", "N", "Ga", "N"], "positions_A": [[-0.0, 1.809, 1.327], [-0.0, 1.783, 3.319], [1.605, 0.914, 3.954], [1.5, 0.841, 0.582], [-0.0, 1.845, 6.676], [-0.0, 1.844, 8.841], [1.587, 0.912, 9.38], [1.715, 0.98, 5.854], [-1.599, 4.613, 1.27], [-1.524, 4.71, 3.166], [-0.0, 3.702, 3.822], [-0.0, 3.699, 0.712], [-1.547, 4.608, 6.76], [-1.573, 4.575, 8.895], [-0.0, 3.658, 9.476], [-0.0, 3.685, 5.733], [3.182, 1.825, 1.335], [3.182, 1.714, 3.417], [4.759, 0.914, 3.954], [4.864, 0.841, 0.582], [3.182, 1.801, 6.664], [3.182, 1.808, 8.681], [4.777, 0.912, 9.38], [4.649, 0.98, 5.854], [1.599, 4.613, 1.27], [1.524, 4.71, 3.166], [3.182, 3.711, 4.013], [3.182, 3.802, 0.625], [1.547, 4.608, 6.76], [1.573, 4.575, 8.895], [3.182, 3.659, 9.388], [3.182, 3.535, 6.116], [-0.0, 1.809, 11.984], [-0.0, 1.783, 13.977], [1.605, 0.914, 14.612], [1.5, 0.841, 11.24], [-1.599, 4.613, 11.927], [-1.524, 4.71, 13.823], [-0.0, 3.702, 14.48], [-0.0, 3.699, 11.37], [3.182, 1.825, 11.993], [3.182, 1.714, 14.075], [4.759, 0.914, 14.612], [4.864, 0.841, 11.24], [1.599, 4.613, 11.927], [1.524, 4.71, 13.823], [3.182, 3.711, 14.67], [3.182, 3.802, 11.283], [0.0, 1.837, 17.277], [-0.0, 1.837, 19.229], [1.591, 0.919, 19.868], [1.591, 0.919, 16.639], [0.0, 1.837, 22.458], [-0.0, 1.837, 24.41], [1.591, 0.919, 25.049], [1.591, 0.919, 21.82], [0.0, 1.837, 27.639], [-0.0, 1.837, 29.591], [1.591, 0.919, 30.229], [1.591, 0.919, 27.001], [-1.591, 4.593, 17.277], [-1.591, 4.593, 19.229], [-0.0, 3.674, 19.868], [0.0, 3.674, 16.639], [-1.591, 4.593, 22.458], [-1.591, 4.593, 24.41], [-0.0, 3.674, 25.049], [0.0, 3.674, 21.82], [-1.591, 4.593, 27.639], [-1.591, 4.593, 29.591], [-0.0, 3.674, 30.229], [0.0, 3.674, 27.001], [3.182, 1.837, 17.277], [3.182, 1.837, 19.229], [4.773, 0.919, 19.868], [4.773, 0.919, 16.639], [3.182, 1.837, 22.458], [3.182, 1.837, 24.41], [4.773, 0.919, 25.049], [4.773, 0.919, 21.82], [3.182, 1.837, 27.639], [3.182, 1.837, 29.591], [4.773, 0.919, 30.229], [4.773, 0.919, 27.001], [1.591, 4.593, 17.277], [1.591, 4.593, 19.229], [3.182, 3.674, 19.868], [3.182, 3.674, 16.639], [1.591, 4.593, 22.458], [1.591, 4.593, 24.41], [3.182, 3.674, 25.049], [3.182, 3.674, 21.82], [1.591, 4.593, 27.639], [1.591, 4.593, 29.591], [3.182, 3.674, 30.229], [3.182, 3.674, 27.001]]}, "superlattice_after_relaxing": {"cell_A": [[6.364, 0.0, 0.0], [-3.182, 5.511, 0.0], [0.0, 0.0, 31.529]], "symbols": ["Ga", "N", "Al", "N", "In", "N", "Al", "N", "Al", "N", "Ga", "N", "In", "N", "Al", "N", "In", "N", "Al", "N", "Al", "N", "Al", "N", "Al", "N", "In", "N", "In", "N", "Al", "N", "Ga", "N", "Al", "N", "Al", "N", "Ga", "N", "In", "N", "Al", "N", "Al", "N", "In", "N", "Ga", "N", "Ga", "N", "Ga", "N", "Ga", "N", "Ga", "N", "Ga", "N", "Ga", "N", "Ga", "N", "Ga", "N", "Ga", "N", "Ga", "N", "Ga", "N", "Ga", "N", "Ga", "N", "Ga", "N", "Ga", "N", "Ga", "N", "Ga", "N", "Ga", "N", "Ga", "N", "Ga", "N", "Ga", "N", "Ga", "N", "Ga", "N"], "positions_A": [[-0.0, 1.83, 1.336], [-0.0, 1.796, 3.337], [1.608, 0.927, 3.965], [1.491, 0.847, 0.612], [-0.0, 1.847, 6.693], [-0.0, 1.839, 8.864], [1.588, 0.91, 9.403], [1.717, 0.986, 5.871], [-1.594, 4.63, 1.296], [-1.52, 4.719, 3.191], [-0.0, 3.711, 3.848], [-0.0, 3.723, 0.718], [-1.55, 4.614, 6.778], [-1.575, 4.574, 8.919], [-0.0, 3.655, 9.488], [-0.0, 3.69, 5.762], [3.182, 1.843, 1.321], [3.182, 1.724, 3.419], [4.756, 0.927, 3.965], [4.873, 0.847, 0.612], [3.182, 1.806, 6.68], [3.182, 1.806, 8.706], [4.776, 0.91, 9.403], [4.647, 0.986, 5.871], [1.594, 4.63, 1.296], [1.52, 4.719, 3.191], [3.182, 3.717, 4.022], [3.182, 3.839, 0.673], [1.55, 4.614, 6.778], [1.575, 4.574, 8.919], [3.182, 3.655, 9.413], [3.182, 3.539, 6.132], [0.0, 1.811, 12.0], [0.0, 1.785, 13.996], [1.587, 0.892, 14.626], [1.502, 0.835, 11.268], [-1.591, 4.603, 11.943], [-1.504, 4.694, 13.84], [0.0, 3.691, 14.557], [-0.0, 3.692, 11.38], [3.182, 1.813, 12.033], [3.182, 1.695, 14.132], [4.777, 0.892, 14.626], [4.862, 0.835, 11.268], [1.591, 4.603, 11.943], [1.504, 4.694, 13.84], [3.182, 3.717, 14.65], [3.182, 3.791, 11.315], [0.0, 1.817, 17.203], [0.0, 1.824, 19.169], [1.589, 0.908, 19.842], [1.58, 0.884, 16.532], [0.0, 1.829, 22.446], [0.0, 1.837, 24.396], [1.593, 0.921, 25.039], [1.589, 0.914, 21.793], [-0.0, 1.857, 27.624], [-0.0, 1.869, 29.572], [1.571, 0.928, 30.213], [1.594, 0.93, 26.995], [-1.571, 4.584, 17.267], [-1.579, 4.583, 19.21], [0.0, 3.654, 19.851], [0.0, 3.664, 16.544], [-1.595, 4.586, 22.433], [-1.593, 4.596, 24.387], [-0.0, 3.68, 25.027], [0.0, 3.664, 21.8], [-1.588, 4.6, 27.63], [-1.584, 4.602, 29.579], [-0.0, 3.691, 30.261], [-0.0, 3.688, 26.975], [3.182, 1.785, 17.228], [3.182, 1.806, 19.187], [4.775, 0.908, 19.842], [4.784, 0.884, 16.532], [3.182, 1.832, 22.435], [3.182, 1.84, 24.389], [4.771, 0.921, 25.039], [4.775, 0.914, 21.793], [3.182, 1.853, 27.65], [3.182, 1.861, 29.617], [4.793, 0.928, 30.213], [4.77, 0.93, 26.995], [1.571, 4.584, 17.267], [1.579, 4.583, 19.21], [3.182, 3.654, 19.819], [3.182, 3.659, 16.755], [1.595, 4.586, 22.433], [1.593, 4.596, 24.387], [3.182, 3.676, 25.036], [3.182, 3.665, 21.78], [1.588, 4.6, 27.63], [1.584, 4.602, 29.579], [3.182, 3.716, 30.244], [3.182, 3.684, 26.99]]}, "run_times": ["r²SCAN+rVV10 relaxation of the 32-atom cell in our DFT code (32 atoms): 42 s on 16 vCPUs (Intel Xeon).", "HSE06 levels of the 32-atom cell in our DFT code (32 atoms): 65 s on 16 vCPUs (Intel Xeon).", "r²SCAN+rVV10 relaxation of a random cell of 256 atoms in our DFT code, 12 runs (256 atoms): 115 to 417 s each on 32 vCPUs (AMD EPYC, Intel Xeon).", "HSE06 levels of a random cell of 256 atoms in our DFT code, 6 runs (256 atoms): 107 to 226 s each on 32 vCPUs (AMD EPYC, Intel Xeon).", "HSE06 levels of a random cell of 256 atoms in our DFT code, 6 runs (256 atoms): 17 to 19 s each on one H100."]}